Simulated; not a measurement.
{"material": "amorphous SiO₂/largely crystalline HfO₂ with an oxide layer of 75% Ge and 25% Sc", "family": "dipole layers between amorphous silica and largely crystalline hafnia", "design": {"dopant": "Ge", "codopant": "Sc", "share": 25}, "added_cations_1e14_per_cm2": {"Ge": 5.44, "Sc": 1.81}, "method": "Learned potentials made this structure. NEP89 quenched the two films, and PET-MAD relaxed them, and then, with every mass set to 25 u, melted the middle of the stack at 5000 K, held it at 3200 K for 4.5 ps, cooled it to 1400 K in 9 ps and then to 100 K, and relaxed it. r²SCAN at 500 eV (PAW, Γ point, dipole correction) then relaxed it for up to 12 steps, towards 0.12 eV/Å. Atoms tagged 0 stayed where the potentials put them, and those tagged 2 moved as one body. The undoped stacks' and crystalline oxides' values were calculated beforehand in the DFT code, with the same PAW files. A threshold shift is the vacuum step of a blank, which is the same stack with a layer of HfO₂, less this stack's.", "check_against_measurements": "This method missed its check: for six elements, differences between mean shifts were 0.32 V off, where 0.25 was allowed and predicting no change gives 0.44. That supports a large change's direction, and not its size. The other quantities are unchecked. No measured shift was compared for Ge. Measured with Sc alone, in other stacks: −0.05 V for a whole film of its oxide, with fixed charge taken out (Adachi et al., ECS Transactions 11(4), 157, 2007).", "limits": "There is no silicon channel, gate metal or fixed charge, and the layer was put at the interface by hand. The potentials have no explicit long-range electrostatics. PET-MAD's energies favour large dipoles more than r²SCAN's do, so it probably exaggerates differences between layers. The slab's free faces can set its gap. The melt's height is fixed by an assumed volume for each oxide, which the added thickness mostly repeats.", "note": "This is one small glass. Its step scatters from glass to glass by 0.6 to 1.2 V, depending on the layer, so only the mean of many is a prediction. A state's shares are as the DFT code divides it among the atoms, and another division would give other shares.", "zero_of_the_shifts": "The blank only adds HfO₂ to HfO₂, which should shift nothing, yet its vacuum step lies 0.26 ± 0.05 V from that of the stack with no layer, for an unknown cause. So the zero of these shifts is unsure by about that much, and those from the blank were mostly more negative than the measured ones. This layer's mean shift is negative from the blank and positive from the stack with no layer, so the calculation doesn't show which way it moves a threshold.", "threshold_shift_of_all_cells_V": {"mean": -0.176, "standard_error": 0.079, "cells": 125, "mean_from_the_stack_with_no_layer": 0.093}, "r2SCAN": {"vacuum_step_hafnia_less_silica_eV": -1.913, "slab_gap_eV": 4.191, "highest_filled_state_shares": {"O": 0.95, "Si": 0.0, "Hf": 0.03, "Ge": 0.02, "Sc": 0.0}, "lowest_empty_state_shares": {"O": 0.44, "Si": 0.0, "Hf": 0.53, "Ge": 0.02, "Sc": 0.01}, "threshold_shift_V": -0.011, "largest_force_left_eV_per_angstrom": 0.103, "dopants": {"Ge": {"effective_coordination_number": 3.93, "oxygen_bond_angstrom": 1.748, "share_of_its_oxygens_on_Si": 0.16, "share_of_its_oxygens_on_Hf": 0.58}, "Sc": {"effective_coordination_number": 5.83, "oxygen_bond_angstrom": 2.136, "share_of_its_oxygens_on_Si": 0.0, "share_of_its_oxygens_on_Hf": 0.92}}, "Si_O_Si_bridges": 46, "oxygens_on_one_Si": 4, "O_O_bonds": 0}, "structure_from_the_learned_potentials": {"cell_angstrom": [10.5, 10.5, 29.0], "elements": "O O O O O Si O Si O O O O Si O Si O Si O Si O O O O Si O Si Si Si O Si O O O Si O Si Si O Si Si O O Si O O Si O Si O O O O O O O Si Si O O O O Si O O O O O O Si O O Si O O O O Hf O Hf Hf Hf Hf O O O O O O O Hf O O O O O O Hf O Hf Hf O O O O O O Hf O O O O Hf O Hf O O O Hf O Hf O O O O Hf O O O O O Hf Hf Hf O O Hf Hf O O Hf O Hf Hf Hf O O O Ge O Ge O O Ge O O Ge O Ge Sc O O O O Ge O O Sc", "tags": "11101000101010011001111111101001000111111101001000110011101000000100001011211122222121222121112122121111212211212121222222112212221211111211211211111111111111111111111", "positions_angstrom": [[4.081, 1.86, 10.173], [2.396, 7.532, 9.686], [4.172, 4.647, 9.763], [7.817, 4.798, 7.99], [0.228, 4.327, 12.107], [1.522, 1.25, 6.24], [5.402, 3.393, 7.734], [4.64, 0.647, 6.371], [10.269, 3.089, 15.362], [2.52, 8.545, 5.42], [4.498, 3.617, 12.107], [1.077, 5.396, 6.72], [4.539, 0.466, 9.483], [9.558, 6.74, 7.952], [8.636, 4.002, 6.834], [9.638, 0.896, 9.368], [3.282, 7.456, 11.042], [3.071, 0.876, 6.126], [10.462, 2.067, 8.593], [6.225, 10.301, 13.011], [2.46, 8.451, 12.03], [7.357, 6.811, 9.453], [4.021, 1.129, 12.716], [9.885, 5.664, 11.77], [10.164, 1.701, 11.818], [0.818, 8.481, 12.173], [5.275, 0.901, 13.691], [1.106, 8.886, 6.137], [6.02, 5.679, 11.407], [4.436, 5.568, 5.738], [0.708, 10.421, 5.677], [0.572, 3.028, 9.761], [4.964, 9.688, 5.737], [10.241, 6.297, 6.532], [1.336, 2.779, 5.634], [6.769, 9.871, 11.547], [4.554, 4.993, 11.299], [8.182, 0.082, 11.343], [3.659, 2.298, 11.676], [9.688, 0.415, 10.941], [3.384, 6.014, 11.779], [9.311, 5.328, 10.276], [2.011, 4.146, 6.266], [0.452, 8.7, 13.71], [1.316, 8.785, 7.764], [4.153, 4.334, 8.218], [2.11, 2.601, 11.837], [5.995, 3.208, 6.209], [0.04, 7.7, 5.754], [4.352, 5.691, 7.359], [0.171, 9.645, 11.21], [7.027, 8.272, 11.577], [7.597, 3.036, 6.104], [9.241, 5.176, 5.865], [3.17, 10.074, 9.48], [0.615, 2.94, 11.381], [6.338, 7.111, 10.677], [9.753, 3.099, 7.575], [4.812, 7.735, 10.491], [5.626, 4.54, 5.344], [3.855, 8.33, 7.659], [4.02, 8.399, 6.029], [4.667, 7.1, 5.293], [5.421, 1.825, 5.605], [1.115, 1.322, 7.785], [5.744, 10.342, 10.372], [2.792, 3.655, 7.62], [5.012, 0.698, 7.955], [2.661, 8.774, 8.681], [3.067, 4.83, 5.224], [3.696, 8.197, 14.961], [8.626, 5.834, 8.92], [4.016, 9.637, 17.474], [7.503, 5.203, 17.736], [2.254, 2.053, 23.774], [9.068, 10.25, 15.305], [4.014, 6.777, 19.426], [7.288, 7.756, 18.018], [7.504, 8.45, 23.347], [2.252, 5.864, 22.252], [0.503, 8.452, 23.35], [0.504, 3.2, 23.349], [7.504, 6.977, 21.959], [9.366, 0.598, 20.216], [0.503, 9.702, 21.765], [10.443, 1.98, 17.561], [0.504, 1.729, 21.96], [5.755, 7.306, 23.773], [0.504, 4.452, 21.767], [7.921, 9.352, 16.549], [9.252, 9.744, 23.721], [2.365, 5.761, 20.208], [4.248, 6.848, 17.368], [2.437, 0.846, 20.184], [9.253, 2.053, 23.773], [8.216, 2.892, 18.874], [4.004, 8.45, 23.35], [7.503, 1.728, 21.959], [3.971, 10.042, 19.407], [5.753, 5.864, 22.251], [0.54, 6.87, 18.826], [5.288, 8.391, 19.678], [5.702, 5.833, 20.113], [7.085, 2.229, 16.66], [2.253, 7.304, 23.776], [9.645, 8.527, 17.119], [5.752, 0.615, 22.249], [9.253, 7.304, 23.775], [5.847, 0.302, 20.14], [4.313, 1.555, 18.537], [4.001, 4.45, 21.768], [0.59, 8.627, 19.768], [7.503, 9.701, 21.763], [0.355, 9.326, 15.556], [4.002, 9.7, 21.766], [7.899, 4.093, 15.11], [2.251, 9.745, 23.724], [2.253, 0.615, 22.25], [0.504, 6.978, 21.96], [9.254, 0.616, 22.248], [5.753, 2.054, 23.774], [5.753, 4.496, 23.726], [6.05, 2.313, 13.924], [9.138, 5.486, 20.078], [7.503, 3.2, 23.35], [4.004, 1.728, 21.96], [0.857, 10.083, 18.546], [4.003, 6.977, 21.963], [7.501, 4.451, 21.766], [2.25, 4.495, 23.726], [7.267, 4.495, 19.66], [9.254, 5.865, 22.251], [7.216, 9.1, 19.695], [10.146, 4.826, 17.727], [5.739, 3.176, 19.857], [0.47, 1.315, 19.392], [3.676, 2.911, 19.766], [9.253, 4.494, 23.723], [1.537, 3.156, 19.521], [8.959, 3.4, 16.943], [5.754, 9.746, 23.723], [0.598, 4.952, 19.57], [9.127, 6.755, 17.982], [4.004, 3.2, 23.351], [2.68, 5.413, 15.691], [8.479, 6.747, 15.799], [0.247, 7.02, 11.706], [3.458, 4.171, 16.646], [5.149, 4.178, 16.107], [6.382, 3.17, 15.374], [9.07, 8.22, 19.776], [6.237, 6.122, 14.584], [7.914, 5.794, 14.416], [4.774, 0.45, 15.152], [2.693, 8.382, 19.725], [0.981, 2.078, 16.04], [1.393, 0.489, 15.546], [2.93, 7.093, 16.099], [6.252, 6.561, 16.547], [2.6, 2.716, 16.319], [8.713, 5.847, 12.888], [7.42, 10.404, 18.151], [6.182, 8.63, 15.831], [4.597, 9.39, 15.88], [3.636, 4.437, 18.375], [1.475, 7.864, 16.457], [6.459, 1.682, 18.643]]}, "structure_after_r2SCAN": {"cell_angstrom": [10.5, 10.5, 29.0], "elements": "O O O O O Si O Si O O O O Si O Si O Si O Si O O O O Si O Si Si Si O Si O O O Si O Si Si O Si Si O O Si O O Si O Si O O O O O O O Si Si O O O O Si O O O O O O Si O O Si O O O O Hf O Hf Hf Hf Hf O O O O O O O Hf O O O O O O Hf O Hf Hf O O O O O O Hf O O O O Hf O Hf O O O Hf O Hf O O O O Hf O O O O O Hf Hf Hf O O Hf Hf O O Hf O Hf Hf Hf O O O Ge O Ge O O Ge O O Ge O Ge Sc O O O O Ge O O Sc", "tags": "11101000101010011001111111101001000111111101001000110011101000000100001011211122222121222121112122121111212211212121222222112212221211111211211211111111111111111111111", "positions_angstrom": [[4.193, 1.8, 10.252], [2.427, 7.517, 9.675], [4.156, 4.609, 9.772], [7.817, 4.798, 7.99], [0.328, 4.315, 12.065], [1.522, 1.25, 6.24], [5.402, 3.393, 7.734], [4.64, 0.647, 6.371], [10.55, 2.996, 15.333], [2.52, 8.545, 5.42], [4.533, 3.604, 12.137], [1.077, 5.396, 6.72], [4.585, 0.429, 9.487], [9.558, 6.74, 7.952], [8.636, 4.002, 6.834], [9.656, 0.891, 9.377], [3.327, 7.435, 11.022], [3.071, 0.876, 6.126], [10.462, 2.067, 8.593], [6.254, 10.221, 12.958], [2.537, 8.462, 11.999], [7.366, 6.8, 9.431], [4.077, 1.14, 12.83], [9.985, 5.645, 11.715], [10.203, 1.687, 11.816], [0.897, 8.45, 12.141], [5.386, 0.836, 13.707], [1.106, 8.886, 6.137], [6.049, 5.635, 11.376], [4.436, 5.568, 5.738], [0.708, 10.421, 5.677], [0.604, 3.009, 9.753], [4.964, 9.688, 5.737], [10.241, 6.297, 6.532], [1.336, 2.779, 5.634], [6.824, 9.81, 11.507], [4.574, 4.964, 11.298], [8.234, 0.03, 11.336], [3.725, 2.259, 11.73], [9.735, 0.397, 10.942], [3.424, 6.004, 11.78], [9.342, 5.318, 10.255], [2.011, 4.146, 6.266], [0.568, 8.586, 13.695], [1.316, 8.785, 7.764], [4.153, 4.334, 8.218], [2.165, 2.528, 11.82], [5.995, 3.208, 6.209], [0.04, 7.7, 5.754], [4.352, 5.691, 7.359], [0.234, 9.638, 11.218], [7.074, 8.214, 11.563], [7.597, 3.036, 6.104], [9.241, 5.176, 5.865], [3.192, 10.066, 9.484], [0.679, 2.903, 11.367], [6.362, 7.074, 10.663], [9.753, 3.099, 7.575], [4.849, 7.7, 10.466], [5.626, 4.54, 5.344], [3.855, 8.33, 7.659], [4.02, 8.399, 6.029], [4.667, 7.1, 5.293], [5.421, 1.825, 5.605], [1.115, 1.322, 7.785], [5.814, 10.264, 10.315], [2.792, 3.655, 7.62], [5.012, 0.698, 7.955], [2.661, 8.774, 8.681], [3.067, 4.83, 5.224], [3.975, 8.046, 14.938], [8.626, 5.834, 8.92], [4.253, 9.468, 17.465], [7.818, 5.038, 17.713], [2.576, 1.887, 23.756], [9.33, 10.142, 15.315], [4.318, 6.63, 19.43], [7.593, 7.586, 18.027], [7.826, 8.284, 23.329], [2.574, 5.698, 22.234], [0.826, 8.285, 23.331], [0.826, 3.034, 23.331], [7.826, 6.811, 21.941], [9.696, 0.451, 20.192], [0.825, 9.536, 21.746], [10.725, 1.836, 17.515], [0.826, 1.563, 21.941], [6.077, 7.139, 23.755], [0.826, 4.286, 21.748], [8.208, 9.188, 16.525], [9.574, 9.578, 23.702], [2.682, 5.597, 20.194], [4.504, 6.704, 17.365], [2.745, 0.688, 20.167], [9.575, 1.887, 23.755], [8.528, 2.739, 18.853], [4.326, 8.284, 23.332], [7.825, 1.562, 21.941], [4.274, 9.89, 19.386], [6.075, 5.698, 22.233], [0.859, 6.723, 18.811], [5.585, 8.243, 19.649], [6.021, 5.682, 20.092], [7.362, 2.107, 16.635], [2.575, 7.138, 23.757], [9.94, 8.392, 17.098], [6.074, 0.449, 22.23], [9.575, 7.137, 23.756], [6.172, 0.143, 20.122], [4.643, 1.401, 18.534], [4.323, 4.284, 21.75], [0.905, 8.483, 19.756], [7.825, 9.535, 21.745], [0.619, 9.213, 15.539], [4.324, 9.534, 21.748], [8.15, 3.986, 15.069], [2.573, 9.579, 23.705], [2.575, 0.449, 22.232], [0.826, 6.812, 21.942], [9.576, 0.449, 22.23], [6.075, 1.888, 23.756], [6.075, 4.33, 23.707], [6.236, 2.211, 13.914], [9.457, 5.328, 20.069], [7.825, 3.034, 23.331], [4.326, 1.562, 21.942], [1.178, 9.928, 18.515], [4.325, 6.811, 21.945], [7.823, 4.285, 21.748], [2.572, 4.329, 23.708], [7.584, 4.339, 19.643], [9.576, 5.698, 22.232], [7.525, 8.938, 19.673], [10.446, 4.686, 17.711], [6.06, 3.019, 19.852], [0.78, 1.162, 19.334], [3.996, 2.759, 19.745], [9.575, 4.327, 23.704], [1.84, 3.0, 19.488], [9.238, 3.28, 16.913], [6.076, 9.58, 23.704], [0.916, 4.8, 19.541], [9.447, 6.616, 17.963], [4.326, 3.034, 23.332], [2.942, 5.266, 15.687], [8.738, 6.643, 15.784], [0.346, 6.999, 11.625], [3.732, 4.026, 16.632], [5.424, 4.046, 16.113], [6.648, 3.048, 15.355], [9.386, 8.073, 19.758], [6.459, 6.016, 14.624], [8.132, 5.702, 14.413], [4.99, 0.332, 15.184], [2.996, 8.231, 19.741], [1.254, 1.962, 15.996], [1.652, 0.376, 15.475], [3.199, 6.949, 16.082], [6.51, 6.418, 16.582], [2.875, 2.561, 16.337], [8.833, 5.838, 12.848], [7.738, 10.242, 18.137], [6.426, 8.493, 15.88], [4.849, 9.25, 15.87], [3.945, 4.274, 18.361], [1.748, 7.735, 16.414], [6.787, 1.523, 18.632]]}, "run_times": ["melt and quench of 2 cells with the learned potential PET-MAD, 64 runs (167 atoms): 2,068 to 11,118 s each on 4 vCPUs (AMD EPYC, Intel Xeon).", "r²SCAN relaxation, 128 runs (167 atoms): 99 to 1,210 s each on 16 vCPUs (AMD EPYC, Intel Xeon).", "HSE06 single point, 4 runs (167 atoms): 429 to 736 s each on 16 vCPUs (AMD EPYC)."]}